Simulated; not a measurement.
{"formula": "LaV2Al20", "space_group": "Fd-3m", "property": "sound speeds, the Debye temperature, and rough estimates of the thermal conductivity", "method": {"name": "Christoffel's equation for sound, starting from the crystal as relaxed in PBE", "program": "dft", "run_in": "PBE", "by_quantity": ["Debye temperature, longitudinal speed of sound, transverse speed of sound: PBE, from the elastic constants"], "in_general": "The elastic constants, from strained cells in the ground state's own method, give the speeds and the Debye temperature. Cahill's model gives the conductivity of a glass, and Slack's formula a rough one for the crystal, with no scattering calculated and the anharmonicity guessed from Poisson's ratio. In our test on 51 measured crystals, with r²SCAN's elastic constants, Slack's was typically off by a factor of 2.6, either way. The ground state's own program gives the stresses. Our own scripts fit the elastic constants to them, and apply the published formulas."}, "values": {"longitudinal_sound_speed_of_a_polycrystal_in_km/s": 7.11, "shear_sound_speed_of_a_polycrystal_in_km/s": 4.22, "Debye_mean_of_the_sound_speeds_in_km/s": 4.67, "highest_sound_speed_in_any_direction_in_km/s": 7.22, "lowest_sound_speed_in_any_direction_in_km/s": 4.02, "acoustic_impedance_of_a_polycrystal_in_MRayl": 23.7, "Debye_temperature_from_the_elastic_constants_in_K": 542, "least_lattice_thermal_conductivity_at_300_K_by_Cahill's_model_in_W/(m_K)": 1.09, "lattice_thermal_conductivity_at_300_K_by_Slack's_formula_in_W/(m_K)": null}, "structure": {"origin_choice": 2, "cell": {"a": 14.596}, "sites": [["La", "8a", 0.125, 0.125, 0.125], ["V", "16d", 0.5, 0.5, 0.5], ["Al", "16c", 0, 0, 0], ["Al", "48f", 0.4871, 0.125, 0.125], ["Al", "96g", 0.0586, 0.0586, 0.3263]], "relaxed_in": "PBE", "starting_structure": "a measured one from the Crystallography Open Database"}, "notes_on_the_results": {"notes": ["Sound, from the elastic constants by the DFT code's PBE: in a polycrystal 7.11 km/s lengthwise and 4.22 in shear, from a bulk modulus of 89.2 GPa, a shear modulus of 59.5 GPa and a density of 3.33 g/cm³. Its acoustic impedance is 23.7 MRayl.", "The three waves' speeds in km/s are 6.95, 4.36 and 4.36 along a. Over all directions they range from 4.02 to 7.22.", "Debye temperature: 542 K, from a mean speed of 4.67 km/s, which is over the single crystal's directions and weights the slowest waves most.", "Cahill's model gives 1.09 W/(m K) at 300 K for the conductivity that its lattice would have as a glass, which is roughly the least that it could have.", "In PBE it is a metal, whose electrons carry and scatter heat, so Slack's estimate is left out."]}, "run_times": {"this_calculation": ["PBE relaxation in a fixed cell for the elastic constants, 2 runs (46 atoms, 7×7×7 k-mesh, 4 steps): 62 to 70 s each on 16 vCPUs (AMD EPYC)."]}}